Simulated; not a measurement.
{"formula": "CaZnGe", "space_group": "P6_3/mmc", "property": "dilute substitutional solute", "of": {"solute": "Te"}, "method": {"name": "r²SCAN supercell, relaxed in a fixed cell and corrected for its strain", "program": "dft", "known_error": "In pure non-magnetic metals, plain r²SCAN missed 22 measured heats of solution by 0.13 eV on average and up to 0.5, 32 changes of volume by 0.6 Å³ and up to 3.8, with transition metals' the worst, and 18 bindings with a vacancy by 0.07 eV and up to 0.2, and all three heats at saturation were 0.3 to 0.7 eV too high; no compound was checked."}, "notes": ["One atom of Te took the place of one of Ge or Zn or Ca in a supercell of 48 atoms that repeats every 11.1 Å, and the atoms were relaxed in the fixed cell. Each of three unlike sites was calculated."], "caution": "Some of these results are doubtful; see the notes after them.", "structure": {"cell": {"a": 4.256, "c": 8.267}, "sites": [["Ca", "2a", 0, 0, 0], ["Zn", "2c", "1/3", "2/3", 0.25], ["Ge", "2d", "1/3", "2/3", 0.75]], "relaxed_in": "r²SCAN", "starting_structure": "a calculated one from the Materials Project"}, "values": {"replaces": "Ge", "heat_of_solution_from_its_element_eV": -0.96, "chemical_potential_of_the_replaced_atom_for_that_heat_from_its_element_eV": -1.14, "heat_of_solution_at_saturation_eV": null, "change_of_volume_Å3_per_solute_atom": 11.7}, "ground_state": {"method": "r²SCAN", "program": "dft", "energy_above_hull_meV_per_atom": 0, "magnetic_order": "none"}, "notes_on_the_results": {"notes": ["With the Te on Ca, a check fails. It seems to shift the Fermi level of so small a supercell, which can make its energy far too high. So any figure below for the heat at saturation is only as calculated, and doesn't count as a value.", "Its heat of solution on Ge is −0.96 eV, counted from trigonal Te (space group P3_121), so dissolving it gives off heat. That is for the growth of the host that favours the solute most, with a chemical potential, counted from the element at 0 K, of −1.14 eV for Ge, in equilibrium with solid Ca₂Ge from the Materials Project and solid CaZn₂ from the Materials Project. The heat would be 0.82 eV on Zn and 1.11 eV on Ca, in the growth that favours each. So those differences needn't be site preferences. The Te prefers the site of Ge to that of Zn by 1.93 eV where the host is grown poorest in Ge, the site of Ge to that of Zn by 1.51 eV where it is poorest in Zn, and the site of Ge to that of Zn by 0.92 eV where it is poorest in Ca. At saturation the heat on Ge is 2.23 eV, with chemical potentials, counted from the elements at 0 K, of −2.11 eV for Te and −0.06 eV for Ge, in equilibrium with solid Ca₄Zn₅₁ from the Materials Project, solid CaTe from the Materials Project and solid Ca₂Zn₆Ge₃ from OQMD. That heat depends on how stable solid Ca₂Zn₆Ge₃ really is, for which only a predicted structure was used. The higher the heat at saturation, the less dissolves.", "With the Te on Ge, relaxing moves the nearest atoms: 3 Zn by 0.24 Å outwards. The Te stays on the site, and as nearest neighbours has 3 Zn at 2.70 Å. By the cell's stress and the host's bulk modulus, each atom of Te would swell the crystal by 11.7 Å³, or 54% of a mean atom's volume. For the fixed cell's strain, 0.02 eV has been taken off its energy there. This state has no moments, and no run started with one on the solute.", "On Zn the Te would change the volume by +19.0 Å³, and has 3 Ge at 2.77 Å and 6 Ca at 3.22 Å.", "No site between the atoms was calculated. Each cell was relaxed again after the Te had been pushed 0.3 Å off its place, so that no symmetry could hold it. That lowered the cell's energy by 0.80 eV for the lone Te on Ca, and the results above are for that form. A lower form may still have been missed. Zero-point motion and the entropy of vibrations are left out.", "The remaining notes are on the crystal's structure and ground state.", "Learned potentials relaxed some other structures of this formula and put them higher, and DFT didn't calculate them, so one may still be lower."]}, "run_times": {"this_property": ["Choice of a supercell: 2 s on 16 vCPUs (AMD EPYC).", "r²SCAN single point, 3 runs (6 atoms, 1,152 k-points): 22 to 23 s each on 4 vCPUs (AMD EPYC), summing to 68 s.", "r²SCAN single point, 4 runs (48 atoms, 144 k-points): 78 s to 3.6 min each on 16 vCPUs (AMD EPYC), summing to 8.0 min.", "r²SCAN relaxation in a fixed cell, 10 runs (48 atoms, 16 k-points): from 24 s (4 steps) to 86 s (10 steps) on 16 vCPUs, summing to 7.8 min.", "Together these used 4.3 vCPU-hours.", "Its runs, timed or not, include those on the perfect crystal, but not any shared ones behind its elements' energies and its competing phases."]}}